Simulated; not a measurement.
{"formula": "NiO", "space_group": "Fm-3m", "property": "vacancy", "of": {"defect": "O vacancy", "charge": 0}, "method": {"name": "r²SCAN+U (U = 2.4 eV on Ni) supercell, relaxed in a fixed cell", "program": "dft"}, "notes": ["It is in an antiferromagnetic supercell of 96 atoms that repeats every 10.3 Å.", "With a U, the energy of elemental O has a shift that is fitted to measured formation enthalpies.", "In the compound the chemical potential of O is at most its element's, and wherever it is lower, the vacancy costs less by as much.", "Only the neutral defect was calculated, though in a crystal with a gap a charged one may cost less.", "The remaining notes are on the crystal's structure and ground state.", "In our tests on oxides of divalent Mn or Ni, the gap in r²SCAN with a U was mostly too narrow, by up to 1.8 eV.", "r²SCAN+U can choose the wrong magnetic order, or give one to a crystal that really has none."], "caution": "Some of these results are doubtful; see the notes after them.", "values": {"formation_energy_with_its_atom_put_in_its_element_eV": 4.64, "element_as": "O₂'s fitted energy", "change_of_net_moment_muB": 0.0}, "structure": {"cell": {"a": 4.183}, "sites": [["Ni", "4a", 0, 0, 0], ["O", "4b", 0.5, 0.5, 0.5]], "relaxed_in": "r²SCAN+U (U = 2.4 eV on Ni)", "starting_structure": "a measured one from the Crystallography Open Database"}, "ground_state": {"method": "r²SCAN+U", "program": "dft", "energy_above_hull_meV_per_atom": 0, "magnetic_order": "antiferromagnetic"}, "notes_on_the_results": {"notes": ["Relaxing moves the nearest atoms: 6 Ni by 0.09 Å inwards on average.", "The crystal's gap in r²SCAN+U is 3.44 eV, and the vacancy leaves 2.0 electrons in it, about 0.9 eV above the valence band. Its empty levels lie down to about 0.3 eV under the conduction band.", "Taken as a simple anion's, the vacancy frees two electrons. A U can hold them on single atoms, so relaxations were started with them on chosen atoms, and with none chosen. In the lowest, no single atom with a U takes up much of them. Every start ended in that state. Other placements may be lower.", "A learned potential (PET-OMat) gave DFT its first guess, and found no other low minimum by pushing the atoms around this vacancy.", "The remaining notes are on the crystal's structure and ground state.", "The lowest calculated mixture of competing phases rests on the fitted energy of Ni, with which that metal's compounds are usually off by 0.1 eV for each of its atoms, and seldom by over 0.3. Alloys and other metal-rich compounds of Ni are left out in r²SCAN+U, and one of them might lower the mixture."]}, "run_times": {"this_property": ["The learned potential PET-OMat, relaxations of a supercell with a vacancy (95 atoms, 1 defect position): 35 s on 16 vCPUs (Intel Xeon).", "r²SCAN+U relaxation in a fixed cell, 4 runs (8 k-points, spin-polarised): from 15 min to 27 min (both of those: 95 atoms, 6 steps) on 16 vCPUs, summing to 84 min.", "r²SCAN+U single point, 2 runs (4 atoms, spin-polarised): 18 s (192 k-points) and 18 s (648 k-points) on 4 vCPUs (Intel Xeon).", "r²SCAN+U single point (95 atoms, 3×3×3 k-mesh, spin-polarised): 43 min on 16 vCPUs (AMD EPYC).", "Together these used 34 vCPU-hours.", "Its runs, timed or not, include those on the perfect crystal, but not any shared ones behind its element's energy."]}}